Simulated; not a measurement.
{"formula": "Ca2Pd6Sb3", "space_group": "P-62m", "property": "relaxed structure and formation energy", "method": {"name": "r²SCAN", "program": "dft", "known_error": "On compounds other than oxides and halides in our tests, it missed measured formation enthalpies by 0.06 eV per atom and volumes by 1.6% on average. Its competing phases and elements may have used any of our builds. Put on one zero, their energies agreed within 0.13 meV per atom in nine of ten, but about one magnetic run in fifty ended in another state."}, "notes": ["A learned potential took the relaxation's first steps, and DFT finished it. No distortion of lower symmetry was looked for, except any that an order of spins or orbitals brings, so the crystal may be unstable against one.", "The values with spin–orbit coupling rest on a further run, with no atom moved. All the others leave it out.", "The hull is built from a list of measured and predicted phases of these elements, in the same method. Most of those were relaxed by a learned potential and then loosely by DFT, which in a few left the potential's cell as it was.", "In our tests the cohesive energies of 22 transition metals missed by 0.4 eV per atom on average, and a compound carries its elements' errors in proportion.", "The states at the Fermi level are averaged over about 0.1 eV.", "A label such as Pd1 counts that element's sites, in the structure's order.", "The formation energy is relative to fcc Ca, fcc Pd (ferromagnetic in r²SCAN, unlike the real metal; the moments lower that metal by about 10 meV per Pd atom) and rhombohedral Sb.", "Our list of phases has no other structure of this formula, so none was compared."], "values": {"formation_energy_eV_per_atom": -0.681, "energy_above_hull_meV_per_atom": 67, "cohesive_energy_eV_per_atom": 3.99, "band_gap_eV": 0.0, "states_at_fermi_level_per_eV_per_atom": 0.27, "unenhanced_sommerfeld_coefficient_mJ_per_K2_per_mol_of_atoms": 0.63, "density_g_per_cm3": 7.81, "volume_Å3_per_atom": 20.96, "magnetic_order": "none", "formation_energy_with_spin_orbit_eV_per_atom": -0.675, "band_gap_with_spin_orbit_eV": 0.0, "states_at_fermi_level_with_spin_orbit_per_eV_per_atom": 0.27, "dimensions_of_bonding": 3, "is_polar": false, "nearest_neighbours_Å": {"Pd–Sb": 2.59, "Ca–Pd": 3.16}, "neighbours": {"Ca": "9 Pd (3 at 3.16 and 6 at 3.57 Å) and 6 Sb at 3.30 Å", "Pd1": "2 Sb at 2.61 Å, 6 Pd (2 at 2.74 and 4 at 2.99 Å) and 2 Ca at 3.16 Å", "Pd2": "3 Sb (1 at 2.59 and 2 at 2.62 Å), 4 Pd at 2.99 Å and 4 Ca at 3.57 Å", "Sb": "5 Pd (1 at 2.59, 2 at 2.61 and 2 at 2.62 Å) and 4 Ca at 3.30 Å"}, "lowest_mixture_of_other_formulas": [{"formula": "Ca2Pd9Sb3", "space_group": "Cmcm", "share_of_atoms": 0.509, "formation_energy_eV_per_atom": -0.666, "structure_is_by_analogy": true}, {"formula": "CaPd3Sb2", "space_group": "C2/m", "share_of_atoms": 0.327, "formation_energy_eV_per_atom": -0.744, "structure_is_from": "Alexandria"}, {"formula": "CaPdSb", "space_group": "Pnma", "share_of_atoms": 0.164, "formation_energy_eV_per_atom": -1.014, "structure_is_from": "the Materials Project"}], "energy_above_that_mixture_meV_per_atom": 67}, "structure": {"cell": {"a": 7.675, "c": 4.519}, "sites": [["Ca", "2c", "1/3", "2/3", 0], ["Pd", "3f", 0.2064, 0, 0], ["Pd", "3g", 0.7153, 0, 0.5], ["Sb", "3g", 0.3777, 0, 0.5]], "relaxed_in": "r²SCAN", "before_relaxation": {"source": "a guess, made by putting other elements into a known structure and scaling its cell", "space_group": "P-62m", "cell": {"a": 7.686, "c": 4.544}, "sites": [["Ca", "2c", "1/3", "2/3", 0], ["Pd", "3f", 0.2145, 0, 0], ["Pd", "3g", 0.707, 0, 0.5], ["Sb", "3g", 0.3731, 0, 0.5]]}}, "notes_on_the_results": {"notes": ["No lower state came from starting with parallel spins."]}, "run_times": {"relaxation_and_ground_state": ["The learned potential PET-MAD, first guess at the structure, which DFT may not use (11 atoms): 10 s on 4 vCPUs (Intel Xeon).", "r²SCAN single point, 5 runs (11 atoms): from 14 s (45 k-points, spin-polarised) to 41 s (539 k-points) on 4 vCPUs (Intel Xeon), summing to 2.2 min.", "r²SCAN relaxation (11 atoms, 225 k-points, 5 steps): 8 s on 16 vCPUs (AMD EPYC).", "r²SCAN single point with band energies (11 atoms, 225 k-points, bands at 116 k-points): 22 s on 16 vCPUs (AMD EPYC).", "r²SCAN single point with density of states (11 atoms, 112 k-points, 896-point k-mesh for the density of states): 64 s on 4 vCPUs (Intel Xeon).", "r²SCAN+SOC single point with density of states (11 atoms, 112 k-points, 896-point k-mesh for the density of states): 36 s on 16 vCPUs (AMD EPYC).", "Together these used 31 vCPU-minutes."]}}